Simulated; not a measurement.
{"formula": "Ca3CrN4", "space_group": "Pbca", "property": "electric field gradients and quadrupole couplings", "method": {"name": "r²SCAN", "program": "dft", "known_error": "In our tests on 74 crystals, 83 quadrupole couplings of various elements lay typically 10% from the measured ones, and within 25% four times in five, though small ones can be far off."}, "notes": ["The gradients are for atoms at rest. Vzz is the tensor's principal value of largest size. A coupling is the size of eQVzz/h, for the isotope's tabulated quadrupole moment Q (Stone, IAEA, INDC(NDS)-0833, 2021). A site's number counts its element's sites in the structure's order.", "The remaining notes are on the crystal's structure and ground state.", "The gap in r²SCAN is typically 20 to 30% too narrow, by our tests."], "caution": "Some of these results are doubtful; see the notes after them.", "values": {"sites": {"Ca1": {"Vzz_1e21_V_per_m2": -2.61, "asymmetry": 0.8, "isotope": "43Ca", "quadrupole_coupling_size_MHz": 2.57, "highest_NQR_line_MHz": 0.513}, "Ca2": {"Vzz_1e21_V_per_m2": -3.65, "asymmetry": 0.91, "isotope": "43Ca", "quadrupole_coupling_size_MHz": 3.6, "highest_NQR_line_MHz": 0.703}, "Ca3": {"Vzz_1e21_V_per_m2": 2.13, "asymmetry": 0.71, "isotope": "43Ca", "quadrupole_coupling_size_MHz": 2.1, "highest_NQR_line_MHz": 0.426}, "Cr": {"Vzz_1e21_V_per_m2": -1.47, "asymmetry": 0.78, "isotope": "53Cr", "quadrupole_coupling_size_MHz": 5.32, "highest_NQR_line_MHz": 2.92}, "N1": {"Vzz_1e21_V_per_m2": -1.25, "asymmetry": 0.83, "Vzz_axis": "at 83° to its shortest bond (to Cr)", "isotope": "14N", "quadrupole_coupling_size_MHz": 0.615, "highest_NQR_line_MHz": 0.589}, "N2": {"Vzz_1e21_V_per_m2": 1.17, "asymmetry": 0.82, "Vzz_axis": "at 76° to its shortest bond (to Cr)", "isotope": "14N", "quadrupole_coupling_size_MHz": 0.577, "highest_NQR_line_MHz": 0.55}, "N3": {"Vzz_1e21_V_per_m2": 1.04, "asymmetry": 0.63, "Vzz_axis": "at 81° to its shortest bond (to Cr)", "isotope": "14N", "quadrupole_coupling_size_MHz": 0.512, "highest_NQR_line_MHz": 0.464}, "N4": {"Vzz_1e21_V_per_m2": 1.34, "asymmetry": 0.74, "Vzz_axis": "at 81° to its shortest bond (to Cr)", "isotope": "14N", "quadrupole_coupling_size_MHz": 0.662, "highest_NQR_line_MHz": 0.619}}}, "structure": {"cell": {"a": 8.981, "b": 10.711, "c": 9.741}, "sites": [["Ca", "8c", 0.0259, 0.1042, 0.1275], ["Ca", "8c", 0.132, 0.6424, 0.0255], ["Ca", "8c", 0.1962, 0.1146, 0.7105], ["Cr", "8c", 0.1915, 0.1119, 0.3991], ["N", "8c", 0.0592, 0.0054, 0.3415], ["N", "8c", 0.1117, 0.2246, 0.5004], ["N", "8c", 0.1859, 0.5305, 0.5042], ["N", "8c", 0.2137, 0.6775, 0.2628]], "relaxed_in": "r²SCAN", "starting_structure": "a guess, made by putting other elements into another crystal's structure, and relaxing or resizing it with learned potentials"}, "ground_state": {"method": "r²SCAN", "program": "dft", "energy_above_hull_meV_per_atom": 0, "magnetic_order": "none"}, "notes_on_the_results": {"notes": ["By Löwdin's projections, N1's p orbital along the axis of Vzz holds 1.41 electrons, and the two across it 1.37 each on average; N2's p orbital along the axis of Vzz holds 1.37 electrons, and the two across it 1.38 each on average; N4's p orbital along the axis of Vzz holds 1.38 electrons, and the two across it 1.39 each on average. These counts move charge from anions to cations, so they compare only between sites with like neighbours, and to about 0.03 electron. In our tests an imbalance of under 0.2 electron followed the gradient poorly.", "Where the asymmetry is near 1, Vzz's sign and axis say little."]}, "run_times": {"this_property": ["r²SCAN single point with electric field gradients (64 atoms, 54 k-points): 84 s on 16 vCPUs (Intel Xeon).", "r²SCAN single point (64 atoms, 54 k-points): 78 s on 16 vCPUs (Intel Xeon).", "Together these used 43 vCPU-minutes."]}}